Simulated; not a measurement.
{"film": "amorphous InGaZnO₄ (cooled at 270 K/ps)", "defect": "one added H", "method": "Plane-wave PAW DFT in VASP 6.6.1, with the potentials In_d, Ga_d_GW, Zn, O and H, at 450 eV, in a periodic amorphous cell of about 72 metal atoms, made self-consistent at the one k-point (¼, ¼, ¼). Each run begins with a rough one in PBEsol, which in a charged cell gives a BRMIX warning, as it starts from neutral atoms. Every run is a single point at a structure that r²SCAN relaxed in our DFT code, in a cell that a learned potential had quenched. A defect's structure is a minimum from a search about one site. It needn't be the lowest there, nor its charge the stable one. The cell has one defect for about 100 O, and a uniform background cancels any charge. Its O are matched to the perfect film's by the least movement, which also names any vacant site, and a distance from the defect is from the nearest of that site and its H. r²SCAN and LAK are meta-GGAs, and HSE06 is a screened hybrid. A shift is a core electron's binding energy, as XPS sees it, less its element's mean in the perfect cell. An initial-state shift has no hole, and is that of the depth of r²SCAN's 1s level, for the metals too. A shift with the hole comes from the cost in total energy of taking an electron from one atom's O 1s, In 3d, Ga 2p or Zn 2p shell and out of the cell, while the valence electrons relax, without spin, and the atoms and the other core electrons are held. That cost less the 1s level's depth is set against its mean over eight O, or two atoms of that metal, drawn at random from the perfect cell, and the difference is added to the initial-state shift. A defect's cell is aligned with the perfect one on the levels of the half of the atoms that lie furthest from the defect. The atoms described are any hydroxyl's O, the nearest metal to any H on metal and, where electrons are trapped, the nearby metal or pair of metals whose spheres gain most s electrons in r²SCAN. Beside an H, those must also match the metals that hold the electrons in our DFT code. If that leaves no O or no metal, the most changed one is added, which is that within 4 Å whose 1s level the defect moves most, up or down. In, Ga and Zn count as bonded to O within 2.65, 2.35 and 2.5 Å, and to H within 2.45, 2.2 and 2.25, and H to O within 1.3.", "film's_making": "The film is modelled by 8 cubic, periodic and stoichiometric cells of 168 atoms, with no surface and no hydrogen of their own. A learned potential cooled each from a melt, at 270 K/ps from 1,900 to 700 K, at no pressure. r²SCAN relaxed the cells to zero pressure, though a cube keeps a shear stress of about 1 GPa, and aged them: it put a vacancy (neutral, and +2) or a proton at each O, or a hydride beside each metal atom, relaxed, undid that and relaxed again, and kept any form that was over 0.04 eV lower with no O–O or metal–metal bond. A wider search can still find lower ones. A sputtered or ALD film isn't made so, and its structure may differ.", "known_errors": "An initial-state shift can have the wrong sign beside a defect: in our first 450 or so defects, r²SCAN's hole added 0.4 to 1.0 eV at a hydroxyl, and took 0.3 to 1.0 eV from a metal with trapped electrons, 0.2 ± 0.1 from a hydride's metal and 0.1 ± 0.2 from an O beside a vacancy. Beside a charged defect that was alone, with no free carriers, the shifts would be roughly 0.2 eV higher for each positive charge and lower for each negative one, which can be 100% of them, and that isn't added. The few drawn atoms leave the zero of the shifts with a hole unsure by about 0.04 eV, or 8% of a shift of 0.5 eV. In five defects' cells, a cutoff of 600 eV or four k-points moved r²SCAN's shifts by at most 0.01 eV, or 2% of their mean size. Between gases, such shifts were within about 5% of those of PySCF with all electrons, though each metal had only two or three gases. No larger cell was tried, and no second code has repeated a film.", "lab_check": "Against hydroxyls' measured O 1s shifts in eight crystalline hydroxides and oxyhydroxides, r²SCAN's were 14% (0.16 eV) off on average, mostly too small, which passes our bar of 25%. LAK's and HSE06's were 12% off. In amorphous InGaZnO₄, ZnGa₂O₄ and ZnAl₂O₄, seven separations of O 1s from a metal's line, less the same in that metal's own oxide, were 92% (0.23 eV) off in r²SCAN, which misses that bar, though the sources themselves scatter by 0.1 to 0.3 eV. The shifts of metal–metal bonds in GaSe and InSe had the right sign and were 33% too small, but are too few for a test. No shift at a vacancy or a hydride was checked.", "series": "XPS shifts: added H atoms in amorphous InGaZnO₄ (cooled at 270 K/ps)", "cell": {"name": "cell 2, site 146", "atoms_with_no_defect": "In24 Ga24 Zn24 O96", "side_Å": 13.05, "film's_density_g/cm³": 5.75}, "charge": "−1", "hydrogen_is": "H on metal", "atoms_within_4_Å_of_the_defect_or_described_below,_by_their_numbers_in_this_cell,_xyz_in_Å": "H 168: 0.00 0.00 0.00; In 17: -1.02 -0.77 1.21; Zn 63: 1.37 1.25 -0.97; O 146: -0.56 2.21 -1.02; O 92: 1.77 -0.40 -1.86; O 167: 0.65 -2.33 1.07; O 109: -2.18 1.08 1.33; In 18: 2.06 -1.87 -0.47; O 76: 1.98 1.99 0.64; O 126: -1.26 -2.60 -0.99; Ga 26: -1.72 2.52 0.37; Zn 59: -1.53 1.40 -2.56; O 135: -0.98 -0.48 3.35; O 138: 3.17 -1.10 1.20; O 122: -2.57 -0.19 -2.49; O 150: -2.96 -1.71 1.38; Ga 30: -2.74 -1.82 -1.72; Zn 69: 1.09 -0.43 -3.61; In 0: 3.32 0.95 1.83; O 88: 1.83 2.50 -2.43; O 140: 1.73 1.17 3.38", "about_this_form": ["This form came from a search for H on metal, which usually isn't the lowest at this charge: in r²SCAN a hydroxyl beside a metal–metal bond is often lower.", "The film doesn't go back once this defect is undone, so its changes include a lasting rearrangement."], "atoms": [{"line": "O 1s of atom 150", "is": "the most changed O within 4 Å", "neighbours_(and_how_many_O_each_metal_has)": "Ga at 1.91 Å (4 O), Ga at 1.94 Å (5 O), In at 2.17 Å (4 O)", "from_the_defect_Å": 3.69, "in_the_perfect_film": "Ga at 1.86 Å (5 O), Ga at 1.91 Å (4 O), In at 2.14 Å (5 O)", "moved_from_there_Å": 0.38, "initial-state_shift_in_r²SCAN_eV": 0.06, "of_which_the_change_from_the_perfect_film_eV": 0.49, "shift_with_the_hole_eV": {"r²SCAN": 0.01, "LAK": 0.04, "HSE06": 0.02}}, {"line": "In 3d of atom 17", "is": "the nearest metal to an H on metal", "neighbours": "O at 2.16, 2.17, 2.19 and 2.28 Å; H at 1.76 Å; nearest metal Zn at 3.07 Å", "from_the_defect_Å": 1.76, "in_the_perfect_film": "O at 2.12, 2.14, 2.16, 2.17 and 2.17 Å; nearest metal In at 3.02 Å", "moved_from_there_Å": 0.36, "initial-state_shift_in_r²SCAN_eV": 0.24, "of_which_the_change_from_the_perfect_film_eV": -0.01, "shift_with_the_hole_eV": {"r²SCAN": 0.03, "LAK": 0.05, "HSE06": 0.0}}], "other_atoms_within_4_Å": {"columns": "the atom (and its neighbours), its distance from the defect in Å, its initial-state shift in r²SCAN, and the change in that from the perfect film, in eV", "rows": ["Zn 63 (4 O and 1 H, was 4 O) 2.10 -0.62 0.00", "O 146 (InGaZn2) 2.50 0.31 -0.05", "O 92 (InZn2) 2.59 -0.44 -0.24", "O 167 (In3Zn) 2.64 -0.40 -0.20", "O 109 (InGaZn) 2.77 -0.33 -0.38", "In 18 (5 O) 2.82 -0.17 -0.14", "O 76 (In2Zn) 2.88 -0.91 -0.11", "O 126 (InGa2, was In2Ga) 3.05 0.15 0.20", "Ga 26 (4 O) 3.08 0.07 -0.11", "Zn 59 (4 O) 3.29 0.34 0.05", "O 135 (In2GaZn) 3.52 0.18 -0.02", "O 138 (In2Zn, was In2Zn2) 3.56 -0.58 0.01", "O 122 (InGaZn) 3.59 -0.15 0.01", "Ga 30 (4 O) 3.72 0.22 0.21", "Zn 69 (4 O) 3.80 -0.27 -0.05", "In 0 (6 O) 3.91 -0.54 0.03", "O 88 (In2Zn) 3.94 -0.73 -0.06", "O 140 (InGa2) 3.97 -0.03 -0.01"]}, "initial-state_shifts_in_r²SCAN_of_the_cell's_96_O": {"mean_change_from_the_perfect_film_of_the_12_within_4_Å_eV": -0.03, "greatest_eV": {"here": 1.13, "at_the_same_sites_in_the_perfect_film": 0.89}, "number_over_+0.8_eV": {"here": 2, "at_the_same_sites_in_the_perfect_film": 3}}, "rough_addition_to_the_shifts_beside_the_defect_if_it_were_alone,_with_no_background_or_free_carriers,_as_a_point_charge_in_the_film's_calculated_static_permittivity_eV": -0.21, "mean_seconds_for_one_hole_on_16_vCPUs,_with_the_last_two_starting_from_r²SCAN's_orbitals": {"the start in PBEsol": 216, "r²SCAN": 341, "LAK": 430, "HSE06": 2494}, "run_times": ["r²SCAN ground state, with core levels and field gradients, in VASP, 2 runs (168 to 169 atoms): 726 to 799 s each on 16 vCPUs (AMD EPYC).", "single points with a core hole in r²SCAN, then LAK, then HSE06, in VASP, 2 runs (169 atoms): 3,155 to 3,811 s each on 16 vCPUs (AMD EPYC).", "LAK ground state, with core levels and field gradients, in VASP (169 atoms): 889 s on 16 vCPUs (AMD EPYC).", "HSE06 ground state, with core levels and field gradients, in VASP (169 atoms): 3,990 s on 16 vCPUs (AMD EPYC)."]}